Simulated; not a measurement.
{"formula": "Li3Ce3TiS8", "space_group": "R-3m", "property": "relaxed structure and formation energy", "method": {"name": "r²SCAN", "program": "dft", "known_error": "On compounds other than oxides and halides in our tests, it missed measured formation enthalpies by 0.06 eV per atom and volumes by 1.6% on average. Its competing phases and elements may have used any of our builds. Put on one zero, their energies agreed within 0.13 meV per atom in nine of ten, but about one magnetic run in fifty ended in another state."}, "notes": ["A learned potential took the relaxation's first steps, and DFT finished it. No distortion of lower symmetry was looked for, except any that an order of spins or orbitals brings, so the crystal may be unstable against one.", "The hull is built from a list of measured and predicted phases of these elements, in the same method. Most of those were relaxed by a learned potential and then loosely by DFT, which in a few left the potential's cell as it was.", "In our tests the cohesive energies of 22 transition metals missed by 0.4 eV per atom on average, and a compound carries its elements' errors in proportion.", "A label such as S1 counts that element's sites, in the structure's order.", "The formation energy is relative to bcc Li, fcc Ce, ω-Ti (lower in r²SCAN than its usual form) and orthorhombic S₈.", "Our list of phases has no other structure of this formula, so none was compared.", "r²SCAN leaves the 4f electron of trivalent Ce at the Fermi level, which can make an insulator a metal. A partly filled 4f shell has several states in r²SCAN, and a calculation can end in one that is up to 0.1 eV per atom above the lowest.", "r²SCAN can give a metal moments that are too large, or that the real one lacks, and can choose the wrong order.", "The moment on Ce is the spin alone, without the orbital moment, which opposes the spin and is usually larger."], "caution": "Some of these results are doubtful; see the notes after them.", "structure": {"cell": {"a": 7.997, "c": 18.3}, "sites": [["Li", "9d", 0.5, 0, 0.5], ["Ce", "9e", 0.5, 0, 0], ["Ti", "3a", 0, 0, 0], ["S", "6c", 0, 0, 0.2463], ["S", "18h", 0.147, 0.853, 0.0786]], "relaxed_in": "r²SCAN", "before_relaxation": {"source": "a calculated one from the Alexandria database", "space_group": "R-3m", "cell": {"a": 7.89, "c": 18.349}, "sites": [["Li", "9d", 0.5, 0, 0.5], ["Ce", "9e", 0.5, 0, 0], ["Ti", "3a", 0, 0, 0], ["S", "6c", 0, 0, 0.2461], ["S", "18h", 0.1511, 0.8489, 0.0791]]}}, "values": {"formation_energy_eV_per_atom": -1.924, "energy_above_hull_meV_per_atom": 61, "cohesive_energy_eV_per_atom": 4.92, "band_gap_eV": 0.0, "states_at_fermi_level_per_eV_per_atom": 0.39, "unenhanced_sommerfeld_coefficient_mJ_per_K2_per_mol_of_atoms": 0.92, "density_g_per_cm3": 3.66, "volume_Å3_per_atom": 22.52, "magnetic_order": "ferromagnetic", "kind_of_order_is_decided_in_this_method": false, "net_moment_μB_per_formula_unit": 3.0, "dimensions_of_bonding": 3, "is_polar": false, "nearest_neighbours_Å": {"Ti–S": 2.49, "Li–S": 2.72, "Ce–S": 2.8}, "neighbours": {"Li": "6 S (4 at 2.72 and 2 at 2.73 Å) [LiS₆ octahedron, angles 81 to 99°]", "Ce": "6 S (2 at 2.80 and 4 at 2.85 Å) [CeS₆ octahedron, angles 76 to 104°]", "Ti": "6 S at 2.49 Å [TiS₆ octahedron]", "S1": "3 Li at 2.73 Å and 3 Ce at 2.80 Å", "S2": "1 Ti at 2.49 Å, 2 Li at 2.72 Å and 2 Ce at 2.85 Å"}, "shortest_distances_of_other_pairs_Å": {"Li–Ce": 3.83, "Li–Ti": 3.83, "Li–Li": 4.0, "Ce–Ce": 4.0, "Ce–Ti": 4.0}, "lowest_mixture_of_other_formulas": [{"formula": "Li2TiS3", "space_group": "C2/m", "share_of_atoms": 0.4, "formation_energy_eV_per_atom": -1.552, "structure_is_from": "Alexandria"}, {"formula": "Ce2S3", "space_group": "Pnma", "share_of_atoms": 0.333, "formation_energy_eV_per_atom": -2.422, "structure_is_from": "the Materials Project"}, {"formula": "LiCeS2", "space_group": "Pnma", "share_of_atoms": 0.267, "formation_energy_eV_per_atom": -2.09, "structure_is_by_analogy": true}], "energy_above_that_mixture_meV_per_atom": 61}, "notes_on_the_results": {"notes": ["The states at the Fermi level are averaged over about 0.1 eV. Its bands overlap so little that this average may be what gives it most of them, so they and the Sommerfeld coefficient are only rough.", "Through its 6 S, Li shares edges with 4 Li, 4 Ce and 2 Ti, and corners with 6 Ce. Through its 6 S, Ce shares edges with 4 Li, 4 Ce and 2 Ti, and corners with 6 Li. Through its 6 S, Ti shares edges with 6 Li and 6 Ce.", "The magnetic order is undecided, since the states that were compared may fill their orbitals differently.", "Any gap is under 0.05 eV, as the valence and conduction bands touch or nearly do."]}, "run_times": {"relaxation_and_ground_state": ["The learned potential PET-MAD, first guess at the structure, which DFT may not use (15 atoms): 15 s on 4 vCPUs (Intel Xeon).", "r²SCAN single point, 2 runs (15 atoms, spin-polarised): 77 s (3×3×3 k-mesh) and 3.3 min (98 k-points, light settings) on 4 vCPUs (Intel Xeon).", "r²SCAN single point, 10 runs (spin-polarised): from 42 s (30 atoms, 49 k-points, light settings) to 25 min (30 atoms, 64 k-points, light settings) on 16 vCPUs, summing to 58 min.", "r²SCAN relaxation, 6 runs (spin-polarised): from 63 s (15 atoms, 5×5×5 k-mesh, 6 steps) to 11 min (30 atoms, 64 k-points, 5 steps) on 16 vCPUs, summing to 38 min.", "r²SCAN relaxation (15 atoms, 400 k-points, spin-polarised, 2 steps): 31 min on 32 vCPUs (Intel Xeon).", "r²SCAN single point (15 atoms, 98 k-points, light settings): 16 s on 4 vCPUs (Intel Xeon).", "r²SCAN relaxation, with its SCF unconverged, 2 runs (15 atoms, spin-polarised): 3.4 min (5×5×5 k-mesh) and 10 min (400 k-points) on 16 vCPUs (Intel Xeon).", "r²SCAN single point with band energies, 3 runs (15 atoms, 400 k-points, spin-polarised): from 32 min (bands at 220 k-points) to 40 min (bands at 17 k-points) on 16 vCPUs (Intel Xeon), summing to 1.8 h.", "Together these used 75 vCPU-hours."]}}